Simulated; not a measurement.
{"material": "amorphous Fe₆₂B₂₆Nb₁₂", "nominal_atomic_percent": {"B": 26.0, "Fe": 62.0, "Nb": 12.0}, "how_its_cells_were_made": "The learned potential PET-OMat-S 1.0 cooled 4 melts of about 100 atoms (starting temperature 2700 to 3200 K) at 75 to 89 K/ps, with its pressure corrected to DFT's, to 45% of their starting temperature, and then to 300 K in a few ps. VASP, in r²SCAN at one k-point, with collinear spin from a ferromagnetic start, then relaxed each glass's atoms and volume at 0 K. So fast a quench leaves more disorder than a real glass has, and the composition may really crystallise or unmix.", "cell": "Number 4 of 4. One cell's values scatter about the glass's.", "atoms_in_the_cell": {"B": 26, "Fe": 62, "Nb": 12}, "structure": {"method": "A learned potential's quench, relaxed in r²SCAN by VASP.", "cubic_cell_side_angstrom": 10.299, "positions_angstrom": {"B": [[1.39, 7.11, 2.24], [1.81, 2.55, 3.99], [9.98, 6.09, 7.69], [3.98, 2.69, 6.37], [0.38, 3.2, 7.69], [6.72, 6.27, 5.21], [6.08, 9.24, 2.33], [0.1, 4.12, 1.28], [9.03, 3.57, 4.56], [7.87, 6.28, 2.36], [4.34, 3.97, 7.56], [4.77, 1.33, 5.54], [8.87, 6.97, 8.6], [5.15, 2.62, 0.68], [9.61, 10.07, 2.6], [7.33, 3.1, 8.82], [3.88, 5.04, 4.01], [2.52, 4.1, 3.33], [7.82, 5.71, 0.78], [8.79, 9.72, 1.1], [9.58, 2.77, 0.68], [1.27, 9.59, 10.18], [2.45, 6.01, 9.69], [4.31, 9.6, 2.96], [5.1, 5.62, 8.96], [4.7, 9.25, 7.69]], "Fe": [[7.27, 1.1, 8.03], [2.82, 8.29, 7.37], [4.69, 3.07, 4.36], [7.17, 4.2, 5.1], [6.89, 6.49, 9.35], [3.41, 5.84, 7.76], [9.4, 1.99, 2.86], [2.56, 8.48, 3.29], [1.03, 3.05, 9.8], [4.88, 7.86, 9.32], [0.34, 8.7, 1.44], [4.46, 8.57, 1.22], [6.92, 9.24, 0.43], [6.27, 7.1, 1.41], [1.22, 6.69, 6.33], [8.13, 8.34, 2.73], [2.41, 7.7, 0.6], [4.09, 3.85, 1.94], [2.59, 1.46, 5.55], [8.43, 3.2, 6.98], [6.28, 4.33, 0.21], [5.09, 0.67, 1.37], [3.2, 1.68, 0.04], [3.99, 0.87, 7.57], [5.29, 2.52, 8.98], [9.55, 7.98, 6.63], [0.24, 0.88, 0.79], [6.12, 10.15, 6.33], [1.43, 6.0, 3.91], [1.29, 4.98, 8.33], [0.15, 8.14, 3.9], [1.15, 0.39, 3.49], [9.93, 6.1, 1.84], [7.57, 8.34, 5.29], [2.57, 10.17, 1.51], [1.86, 5.16, 1.27], [5.47, 0.08, 9.29], [9.38, 1.95, 8.85], [3.5, 6.39, 2.57], [5.03, 5.01, 5.75], [7.57, 0.37, 2.55], [3.55, 1.35, 3.2], [10.04, 4.7, 6.21], [1.72, 2.62, 1.85], [6.28, 2.66, 2.57], [6.03, 5.13, 3.16], [0.37, 4.0, 3.44], [2.6, 2.82, 7.94], [9.07, 0.11, 6.91], [7.96, 6.09, 6.94], [8.74, 7.59, 0.28], [4.37, 5.99, 0.48], [5.77, 0.32, 3.94], [5.96, 2.64, 6.74], [9.17, 10.06, 4.59], [6.41, 4.62, 7.81], [1.04, 9.48, 5.93], [8.35, 4.14, 2.13], [3.26, 6.85, 5.27], [3.2, 9.59, 9.39], [3.53, 4.09, 9.7], [9.33, 9.86, 9.44]], "Nb": [[7.56, 1.7, 4.94], [0.82, 7.64, 8.96], [1.28, 0.58, 8.21], [3.73, 9.53, 5.37], [5.44, 7.27, 6.85], [0.15, 1.99, 5.62], [7.41, 8.71, 8.15], [5.41, 7.62, 3.88], [9.02, 4.63, 9.44], [7.58, 1.76, 0.41], [2.32, 4.21, 5.71], [8.87, 6.06, 4.34]]}}, "density": {"method": "The volume that VASP's r²SCAN gave after the learned potential's quench.", "known_error": "Against 31 measured amorphous metals it was 3% high on average, and its root-mean-square error in a change was 9%.", "g_per_cm3": 7.39}}